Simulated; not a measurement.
{"subject": "Diffusion of one Al adatom on Al(111) with Co in a quarter of its top layer", "series": ["Adatoms on Al(111) with Co in a quarter of its top layer, in which the adatom changes", "Al adatoms on Al(111), with a solute in a quarter of its top layer, in which the solute changes"], "substrate": "The cell has Al₆₀Co₄ and one adatom, in 11.35 × 11.35 Å at 60°, and is 22.5 Å high. It was cut from the fcc crystal (a = 4.014 Å in PBEsol), with close-packed rows along x, and its lowest 32 atoms are held. The added element's arrangement is a chosen model, p(2×2), and wasn't compared with others, such as mixed, clustered or misfitted ones. The clean slab was relaxed in each semilocal method, also from one random shake, after which it distorted by up to 1.95 Å in PBEsol (which lowers the cell by 1.69 eV) and by up to 2.10 Å in RPBE (which lowers the cell by 1.42 eV). Each method keeps its own lowest structure, and the others' began from r²SCAN+rVV10's. The lowest site's slab was also relaxed without its adatom. It ended under that clean slab, by 0.39 eV in PBEsol (with atoms moved by up to 1.3 Å) and 0.35 eV in RPBE (with atoms moved by up to 1.4 Å). So there adsorption energies count from that reconstructed layer, which this cell's size may select, and whose arrangement the site may or may not share. The clean surface's other values, the changes from it and the names of places are of the first structure. No other reconstruction was tried, whatever the real face does.", "method": {"PBEsol": "Plane-wave PAW in the DFT code, with a cutoff of 420 eV (the middle of a smooth one), 3 × 3 k-points centred on Γ, Gaussian smearing of 0.15 eV extrapolated to zero, and a dipole correction. Sites and saddles were run without spin, unless a test of each found a lower magnetic state. Each site and saddle is converged to 0.03 eV/Å on DFT's own forces, and each saddle's DFT curvature along its path is negative or nearly zero, unless a doubt says otherwise. Forces had an SCF tolerance of 1e-6 eV an atom, which is looser than the default. Each energy had the default, and the program's search for lower electronic states. In a magnetic slab that search keeps the order of the slab's moments.", "r²SCAN+rVV10": "Converged in the same way at its own lattice constant (-0.6%), with a cutoff of 510 eV. PBEsol's points didn't give its barriers, so it had a search of its own, from those paths.", "RPBE": "Converged in the same way at its own lattice constant (+1.3%), with a cutoff of 420 eV. Its points began at PBEsol's, and it had no search of its own for other sites or paths.", "search": "The learned potential PET-OMat-S v1.0.0, corrected to this case's 134 PBEsol points, proposed the structures. From 43 unlike places it found 15 sites and traced 27 paths between sites, and 2 exchanges with one surface atom, of which DFT followed the lowest if it came within about 0.6 eV of the hops. Every energy here is DFT's, but which sites a saddle joins, and the stability of each point in other directions, rest on that corrected potential.", "left_out": "The energies have no zero-point or thermal part, and no spin–orbit coupling. The cell is neutral, and the surface has no defects but those named."}, "known_errors": ["No measurement on a strained, capped, alloyed or partly covered metal was compared. Against 87 measured barriers on flat faces, mostly of metals, r²SCAN+rVV10's median error is 26% (0.08 eV), more often too high than too low, which misses our mark of 20%. Between cases that share an adatom or a substrate and differ by over 0.1 eV, it has the right order in 169 of 186 pairs, with a mean error of 47% of the mean difference. The measurements have errors too, and those of different laboratories sometimes differ severalfold. On the 67 that all three have, the median errors are 25% in r²SCAN+rVV10, 26% in PBEsol and 19% in RPBE.", "Against 26 measured adsorption energies of metal atoms, nearly all on metals, r²SCAN+rVV10's median error is 26% (0.53 eV; always guessing the measured median gives 15%), and it binds too strongly in 21. That misses our mark of 10%.", "A harder search from other starts, begun on another potential, was made for 24 random cases of this sort. It changed none of 31 barriers by over 0.03 eV, and 2 more had a value in only one of the searches. Rearranged structures are only met by chance, and it met one over 0.1 eV below the usual search's lowest in 1 of those cases. In one its lowest site was 1.6 eV (20%) higher.", "In 15 random cases on flat metals, two more layers with a finer k-mesh and more vacuum changed barriers by a mean of 0.01 eV (2% of their mean size) and at most 0.03 eV, and adsorption energies by a mean of 0.04 eV (1% or less of their mean size) and at most 0.14 eV. In 1 case the larger cell gave no barrier. In one more the two cells' lowest sites were unlike structures, 2.8 eV apart.", "In 11 random cases on flat metals, a wider cell changed barriers by a mean of 0.01 eV (3% of their mean size) and at most 0.07 eV, and adsorption energies by a mean of 0.04 eV (1% of their mean size) and at most 0.11 eV. In one more the two cells' lowest sites were unlike structures, 1.1 eV apart."], "meanings": "An adsorption energy is from the clean slab and the free atom, and is negative where the atom binds. A barrier for hopping is the highest saddle on the lowest route that was found from the adatom's lowest site to a copy of it, less that site's energy. A structure counts as rearranged, and not as a site, if an atom of the slab has left its place, or if the adatom lies over 2 Å below where it would touch the slab from above (by covalent radii). In an exchange the adatom takes a surface atom's place, and that atom becomes the adatom. Its barrier also counts from the lowest site.", "doubts": ["Some of these results are doubtful; see the notes after them."], "energies_eV": {"barrier for hopping, in any other direction": {"PBEsol": 1.53, "RPBE": 1.36}, "barrier for exchange with a surface atom": {"PBEsol": 1.218, "RPBE": 1.133}, "adsorption energy": {"PBEsol": -4.163, "RPBE": -3.482}}, "not_found": ["r²SCAN+rVV10 has no barrier for hopping in the easiest direction, as the starts that were followed sank or reacted on the learned potential. That is no proof that DFT has no site on the surface.", "The barrier for hopping in the easiest direction isn't given in PBEsol and RPBE, as PBEsol's lowest route is at its top mostly a shift of the whole reconstructed layer, and not a move of the adatom. That route's top lies 1.46 and 1.31 eV above the site."], "agreement_between_methods": ["The adsorption energy spans 0.681 eV among these 2 methods, or 18% of their mean size.", "They agree on the sign of each energy that more than one of them gives."], "rates_per_second": {"about": "At 25, 100, 250 and 400 °C, for crossing one copy of that saddle from the site that its barrier counts from, by transition-state theory with no tunnelling or recrossing. Every method takes PBEsol's prefactors, which treat the adatom alone, on a held slab, as a quantum harmonic oscillator. The prefactors haven't been checked against measurements, and an error of 0.1 eV in a barrier changes a rate 49-fold at 25 °C and 5.6-fold at 400 °C.", "hopping, in any other direction": {"prefactor": "7.4e12, 7.2e12, 7.1e12, 7.0e12 (from vibrations of 5.1, 6.8 and 8.2 THz at the site, and 6.0 and 6.7 THz across the saddle)", "PBEsol": "1.0e-13, 1.6e-8, 1.3e-2, 2.5e1", "RPBE": "7.6e-11, 3.1e-6, 5.6e-1, 4.6e2", "fastest_over_slowest": "7.5e2, 2.0e2, 43, 19"}, "exchange with a surface atom": {"prefactor": "7.4e12, 7.2e12, 7.1e12, 7.0e12 (assumed to be that for hopping in any other direction, so these rates may be tenfold off or more)", "PBEsol": "1.9e-8, 2.6e-4, 1.3e1, 5.3e3", "RPBE": "5.2e-7, 3.6e-3, 8.6e1, 2.3e4", "fastest_over_slowest": "27, 14, 6.6, 4.3"}}, "routes_in_PBEsol": {"barrier for hopping, in any other direction": "On the corrected potential the route has 5 moves, of 3.1, 3.9, 0.8, 2.6 and 5.3 Å, and advances by (5.7, 9.8) Å.", "barrier for exchange with a surface atom": "On the corrected potential the Al atom that is pushed out ends 5.5 Å from where the adatom was."}, "sites_and_saddles_in_PBEsol": {"lowest site": {"nearest_neighbours_A": "1 Co at 2.43, 1 Al at 2.67, 1 Al at 2.69, 1 Al at 2.71, 1 Al at 2.73, 1 Al at 2.78", "height_over_the_clean_slab's_outermost_atom_A": 0.34, "most_displaced_atom_of_the_slab": "Al, by 1.31 Å, with its neighbours 1 Co at 2.40, 1 Al at 2.71, 1 Al at 2.74, 1 Al at 2.75, 1 Al at 2.76 Å", "adatom's_Bader_charge_e": 0.36, "adatom's_Hirshfeld_moment_muB": 0.0, "atoms_around_the_adatom_A": "Al 0.00 0.00 0.00; Co -1.74 1.17 -1.23; Al 1.83 -1.90 -0.40; Al 0.13 2.59 -0.70; Al 2.43 1.12 -0.46; Al -2.37 -1.14 -0.75; Al 0.10 0.19 -2.77; Al -0.56 -3.54 -0.74; Al -1.32 -2.28 -3.15; Al 1.53 -2.30 -3.04"}, "saddle of the hop in the easiest direction, whose barrier isn't given": {"energy_over_the_lowest_site_eV": 1.462, "nearest_neighbours_A": "1 Al at 2.59, 1 Al at 2.60, 1 Al at 2.67, 1 Al at 2.77", "height_over_the_clean_slab's_outermost_atom_A": 1.48, "most_displaced_atom_of_the_slab": "Al, by 0.98 Å, with its neighbours 1 Co at 2.34, 1 Al at 2.59 Å", "adatom's_Bader_charge_e": 0.02, "adatom's_Hirshfeld_moment_muB": 0.0, "adatom's_rough_share_of_the_motion_along_the_path": 0.07, "atoms_around_the_adatom_A": "Al 0.00 0.00 0.00; Al 0.27 1.96 -1.66; Al -0.36 -1.88 -1.77; Al 2.13 -0.15 -1.62; Al -2.34 0.02 -1.48; Al -2.43 2.81 -1.63; Al 0.18 -0.20 -4.11"}, "saddle of the hop in another direction": {"energy_over_the_lowest_site_eV": 1.53, "nearest_neighbours_A": "1 Al at 2.54, 1 Al at 2.56, 1 Co at 2.95", "height_over_the_clean_slab's_outermost_atom_A": 1.43, "most_displaced_atom_of_the_slab": "Al, by 1.33 Å, with its neighbours 1 Co at 2.53, 1 Al at 2.75, 2 Al at 2.80, 1 Al at 2.87, 1 Al at 2.88, 1 Al at 2.97 Å", "adatom's_Bader_charge_e": 0.12, "adatom's_Hirshfeld_moment_muB": 0.0, "adatom's_rough_share_of_the_motion_along_the_path": 0.88, "atoms_around_the_adatom_A": "Al 0.00 0.00 0.00; Al -0.91 1.49 -1.84; Al 1.04 -1.47 -1.81; Co -1.28 -1.06 -2.44; Al 3.13 0.42 -1.46; Al -3.21 0.04 -1.51; Al 1.55 2.36 -2.86; Al 0.34 0.06 -4.10"}, "saddle of the exchange": {"energy_over_the_lowest_site_eV": 1.218, "nearest_neighbours_A": "2 Co at 2.64, 1 Al at 2.68, 1 Al at 2.72, 1 Al at 2.74, 1 Al at 2.92, 1 Al at 2.94, 1 Al at 3.09", "height_over_the_clean_slab's_outermost_atom_A": -0.4, "most_displaced_atom_of_the_slab": "Al, by 3.10 Å, with its neighbours 1 Co at 2.31 Å", "adatom's_Bader_charge_e": 0.61, "adatom's_Hirshfeld_moment_muB": 0.0, "change_in_the_work_function_eV": 0.23, "adatom's_rough_share_of_the_motion_along_the_path": 0.01, "atoms_around_the_adatom_A": "Al 0.00 0.00 0.00; Co 2.28 1.08 -0.75; Co -2.49 0.67 -0.59; Al -1.20 -0.54 -2.33; Al -1.08 2.50 0.11; Al 0.20 -2.70 0.41; Al 2.65 -1.22 0.16; Al 1.64 -0.52 -2.38; Al 0.49 2.05 -2.27; Al 2.34 1.34 1.54; Al -2.94 -1.67 -0.04; Al 0.32 -3.01 -2.27; Al 1.57 3.53 0.02; Al -2.31 2.18 -2.42"}}, "clean_surface": {"work_function_eV": {"PBEsol": 4.02, "r²SCAN+rVV10": 4.07, "RPBE": 3.9}, "largest_Hirshfeld_moment_of_an_atom_muB": {"PBEsol": 0.0, "r²SCAN+rVV10": 1.33, "RPBE": 0.0}}, "free_atom": {"moment_muB": {"PBEsol": 1.0, "r²SCAN+rVV10": 1.0, "RPBE": 1.0}}, "notes_on_the_results": {"doubts": ["At the lowest site the atom lies at least partly within the top layer, so it is no ordinary adatom, and a hop's barrier includes its climb out.", "At the saddle of the hop in the easiest direction an atom far from the adatom has moved by 0.8 Å, so its energy probably depends on the cell's size.", "At the saddle of the hop in another direction an atom far from the adatom has moved by 0.9 Å, so its energy probably depends on the cell's size.", "The clean slab is magnetic in r²SCAN+rVV10 (up to 1.33 μB on an atom), but not in PBEsol and RPBE. That magnetism may be an error of the functional, which its values then carry.", "The clean slab takes another structure in PBEsol and RPBE than in r²SCAN+rVV10, so their values are for unlike surfaces."]}, "run_times": ["r²SCAN+rVV10 relaxation of a bulk metal in the DFT code (1 atoms): 7 s on 8 vCPUs (AMD EPYC).", "r²SCAN+rVV10 relaxation of a clean slab (64 atoms): 330 s on 16 vCPUs (AMD EPYC).", "PBEsol relaxation of a bulk metal in the DFT code (1 atoms): 5 s on 8 vCPUs (AMD EPYC).", "PBEsol relaxation of a clean slab, 2 runs (64 atoms): 39 to 112 s each on 16 vCPUs (AMD EPYC).", "search for sites and paths on the learned potential PET-OMat-S v1.0.0 (65 atoms): 412 s on 8 vCPUs (Intel Xeon).", "PBEsol single points that steer the search in the DFT code, 17 runs (65 atoms): 14 to 109 s each on 16 vCPUs (AMD EPYC, AMD EPYC 9755, Intel Xeon, Intel Xeon 6975P-C).", "search for sites and paths on the learned potential PET-OMat-S v1.0.0, corrected to the DFT points so far, 5 runs (65 atoms): 53 to 1,344 s each on 8 vCPUs (AMD EPYC).", "search for sites and paths on the learned potential PET-OMat-S v1.0.0, corrected to the DFT points so far, 13 runs (65 atoms): 185 to 1,113 s each on 16 vCPUs (AMD EPYC, Intel Xeon).", "PBEsol points that settle a minimum, and its search for lower states, in the DFT code, 3 runs (65 atoms): 87 to 158 s each on 16 vCPUs (AMD EPYC, Intel Xeon).", "PBEsol points that settle a saddle, and its search for lower states, in the DFT code, 9 runs (65 atoms): 48 to 314 s each on 16 vCPUs (AMD EPYC 9755, Intel Xeon, Intel Xeon 6975P-C).", "PBEsol single point of a clean slab, with the search for lower states, in the DFT code (64 atoms): 75 s on 16 vCPUs (AMD EPYC).", "PBEsol states of a free atom in the DFT code (1 atoms): 65 s on 8 vCPUs (AMD EPYC).", "PBEsol single points for the adatom's vibrations in the DFT code, 2 runs (65 atoms): 45 to 49 s each on 16 vCPUs (AMD EPYC).", "r²SCAN+rVV10 single point of a clean slab, with the search for lower states, in the DFT code (64 atoms): 407 s on 16 vCPUs (AMD EPYC).", "r²SCAN+rVV10 states of a free atom in the DFT code (1 atoms): 249 s on 8 vCPUs (AMD EPYC).", "r²SCAN+rVV10 points that settle a minimum, and its search for lower states, in the DFT code, 2 runs (65 atoms): 303 to 1,530 s each on 16 vCPUs (Intel Xeon).", "r²SCAN+rVV10 points that settle a saddle, and its search for lower states, in the DFT code, 2 runs (65 atoms): 255 to 674 s each on 16 vCPUs (AMD EPYC, Intel Xeon).", "r²SCAN+rVV10 single points that steer the search in the DFT code (65 atoms): 326 s on 16 vCPUs (AMD EPYC 9755).", "RPBE relaxation of a bulk metal in the DFT code (1 atoms): 6 s on 8 vCPUs (AMD EPYC).", "RPBE relaxation of a clean slab, 2 runs (64 atoms): 58 to 128 s each on 16 vCPUs (AMD EPYC).", "RPBE single point of a clean slab, with the search for lower states, in the DFT code (64 atoms): 77 s on 16 vCPUs (AMD EPYC).", "RPBE states of a free atom in the DFT code (1 atoms): 41 s on 8 vCPUs (AMD EPYC).", "RPBE points that settle a minimum, and its search for lower states, in the DFT code (65 atoms): 107 s on 16 vCPUs (Intel Xeon).", "RPBE points that settle a saddle, and its search for lower states, in the DFT code, 2 runs (65 atoms): 99 to 179 s each on 16 vCPUs (AMD EPYC, Intel Xeon 6975P-C).", "PBEsol single points that steer the search in the DFT code, 3 runs (65 atoms): 10 to 16 s each on one H100.", "PBEsol points that settle a saddle, and its search for lower states, in the DFT code, 7 runs (65 atoms): 21 to 42 s each on one H100.", "r²SCAN+rVV10 points that settle a saddle, and its search for lower states, in the DFT code, 3 runs (65 atoms): 30 to 82 s each on one H100.", "r²SCAN+rVV10 single points that steer the search in the DFT code, 2 runs (65 atoms): 16 to 17 s each on one H100.", "r²SCAN+rVV10 points that settle a minimum, and its search for lower states, in the DFT code (65 atoms): 38 s on one H100.", "RPBE points that settle a saddle, and its search for lower states, in the DFT code, 3 runs (65 atoms): 28 to 35 s each on one H100.", "PBEsol relaxation of a clean slab (64 atoms): 9 s on one H100.", "PBEsol single point of a clean slab, with the search for lower states, in the DFT code (64 atoms): 14 s on one H100.", "RPBE relaxation of a clean slab (64 atoms): 9 s on one H100.", "RPBE single point of a clean slab, with the search for lower states, in the DFT code (64 atoms): 14 s on one H100."]}